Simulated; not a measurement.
{"formula": "RbScHBP2O9", "space_group": "P-1", "property": "refractive index and optical absorption", "method": {"name": "r²SCAN by independent particles, moved to HSE06's gap, without excitons, local fields, phonons or spin–orbit coupling", "program": "dft", "known_error": "In our tests on 54 crystals with direct gaps over 1.2 eV, it missed the refractive index measured below the gap by 3% on average, while Abbe numbers were about a quarter too high, and absorption near the edge was often only half the measured."}, "notes": ["The onsets share the error of HSE06's gap. In our tests on 19 crystals other than halides to which it gave over 6 eV, HSE06 missed the measured gap, mostly an edge of absorption, by 0.65 eV on average, and was usually too narrow.", "Coordinates of k are in the reciprocal axes of the conventional cell.", "The remaining notes are on the crystal's structure and ground state.", "The gap in r²SCAN is typically 20 to 30% too narrow, by our tests."], "values": {"refractive_index_at_long_wavelengths": 1.6, "electronic_permittivity": 2.56, "refractive_index_at_589_nm": 1.61, "refractive_index_at_589_nm_by_polarisation": {"at 27° from b": 1.6, "at 34° from c": 1.61, "at 17° from a": 1.62}, "birefringence_at_long_wavelengths": 0.019, "birefringence_at_589_nm": 0.021, "abbe_number": 72, "onset_of_direct_absorption_at_1_per_μm_eV": 7.21, "onset_above_band_gap_eV": 0.14, "onset_of_direct_absorption_at_10_per_μm_eV": 7.32, "direct_absorption_at_589_nm_per_μm": 0, "efficiency_of_an_ideal_solar_cell_0.5_μm_thick_by_direct_absorption_percent": 0.0}, "structure": {"cell": {"a": 5.34, "b": 8.437, "c": 8.39, "alpha": 87.62, "beta": 80.13, "gamma": 86.71}, "sites": [["Rb", "2i", 0.2231, 0.324, 0.1215], ["Sc", "2i", 0.2178, 0.8072, 0.2005], ["H", "2i", 0.0928, 0.8713, 0.5213], ["B", "2i", 0.3862, 0.7248, 0.5633], ["P", "2i", 0.2883, 0.9403, 0.8049], ["P", "2i", 0.3103, 0.4187, 0.6969], ["O", "2i", 0.042, 0.9987, 0.7445], ["O", "2i", 0.0664, 0.3556, 0.7912], ["O", "2i", 0.2151, 0.799, 0.4589], ["O", "2i", 0.2241, 0.8289, 0.954], ["O", "2i", 0.2486, 0.5982, 0.6649], ["O", "2i", 0.3777, 0.338, 0.531], ["O", "2i", 0.4488, 0.0733, 0.8381], ["O", "2i", 0.458, 0.8415, 0.6686], ["O", "2i", 0.468, 0.6029, 0.2101]], "relaxed_in": "r²SCAN", "starting_structure": "a measured one from the Crystallography Open Database"}, "ground_state": {"method": "r²SCAN", "program": "dft", "energy_above_hull_meV_per_atom": 0, "magnetic_order": "none"}, "notes_on_the_results": {"notes": ["Every transition is moved up by 1.52 eV, which makes the least direct gap 7.08 eV, as in HSE06. That is also its band gap, to within 0.02 eV.", "The transition across r²SCAN's least direct gap, at the zone-boundary point k = (0, 0.5, 0), is forbidden or nearly so: its Kane energy 2|p|²/m is under 0.01 eV. The first transition at that point whose mean Kane energy is 1 eV or more lies 0.48 eV higher.", "Some polarisation reaches 1 per μm at 7.19 eV, and at 7.27 eV all of them do, a spread of 0.08 eV. The first polarisation lies at 20° from a and the last at 36° from b, 76° apart.", "Up to 14 eV, the mean ε₂, smoothed, has peaks of 1.8 at 7.6 eV and 1.9 at 10.8 eV."]}, "run_times": {"this_property": ["HSE06 single point with band energies (30 atoms, 18 k-points, bands at 7 k-points): 41 s on 16 vCPUs (AMD EPYC).", "r²SCAN single point with independent-particle optics, 2 runs (30 atoms, 54 k-points): 14 s (1 k-point for the optics, 69 empty bands) and 4.9 min (99 empty bands) on 16 vCPUs (AMD EPYC).", "Together these used 94 vCPU-minutes."]}}